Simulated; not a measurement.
{"formula": "Pb2US4", "space_group": "Pbam", "property": "Bader charges", "method": {"name": "r²SCAN+rVV10, with Bader's analysis of the density", "program": "our DFT code", "known_error": "In our tests on over 100 crystals, our DFT code's and VASP's mean charges of an element differed by 0.01 e in the median, and by about 0.3 e at most, in perchlorates, where our DFT code's match a calculation with all the electrons."}, "notes": ["Sites are numbered by element in the order of the structure's list, and are given only where an element's atoms differ by 0.05 e or more.", "A Bader charge is not an oxidation state: in a salt it's usually smaller, and in an alloy it also counts how the atoms share the space.", "Our own script averages the atoms' charges, and gives any maximum of the density on a bond between two like atoms of a non-metal or metalloid to those atoms.", "The values leave out spin–orbit coupling.", "The remaining notes are on the crystal's structure and ground state.", "A partly filled 5f shell has several states in r²SCAN, and a calculation can end in one that is up to 0.1 eV per atom above the lowest, with another gap and another ranking of the magnetic orders.", "The ground state's moments on uranium are the spins alone, without the orbital moments that spin–orbit coupling brings. The real moments on uranium, and their order, may be quite different, or they may vanish.", "r²SCAN puts the filled 5f levels of uranium too high and the empty ones too low, so the real gap may be much wider than r²SCAN's.", "The ground state's two gaps alone don't show whether spin–orbit coupling has inverted the bands.", "With spin–orbit coupling a gap in r²SCAN+rVV10 is usually too narrow, unless the bands are inverted, so it needn't be nearer the real one than the gap without.", "r²SCAN+rVV10 can choose the wrong magnetic order, or give one to a crystal that really has none."], "caution": "The crystal's structure or ground state is in some doubt; see the notes after the results.", "structure": {"cell": {"a": 7.285, "b": 12.284, "c": 4.144}, "sites": [["Pb", "4g", 0.1038, 0.3268, 0], ["U", "2b", 0, 0, 0.5], ["S", "4g", 0.2378, 0.0418, 0], ["S", "4h", 0.129, 0.7963, 0.5]], "relaxed_in": "r²SCAN+rVV10", "starting_structure": "a calculated one from the Alexandria database"}, "values": {"mean_charges_e": {"Pb": 1.11, "U": 2.12, "S": -1.09}, "charges_of_unlike_sites_e": {"S1": -1.12, "S2": -1.05}, "mean_basin_volumes_Å3": {"Pb": 25.0, "U": 19.9, "S": 28.9}}, "ground_state": {"method": "r²SCAN+rVV10", "program": "our DFT code", "energy_above_hull_meV_per_atom": 33, "magnetic_order": "ferromagnetic", "kind_of_order_is_decided_in_this_method": false}, "notes_on_the_results": {"notes": ["The remaining notes are on the crystal's structure and ground state.", "The magnetic order is undecided, since the lowest states are too close to rank with confidence.", "The gap depends on the order: in r²SCAN+rVV10 and on the same k-points, another state, with opposed spins and no net moment, has a gap that is 0.06 eV wider."]}, "run_times": {"this_property": ["Our DFT code, r²SCAN+rVV10 single point with Bader charges (14 atoms, 112 k-points, spin-polarised): 2.0 min on 16 vCPUs (Intel Xeon)."]}}